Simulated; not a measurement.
{"formula": "Y6Au2Se", "space_group": "P2_1/c", "property": "plasma frequency and Fermi velocity", "method": {"name": "r²SCAN", "program": "The DFT code and BoltzTraP2 26.3.1", "known_error": "In our tests on 28 metals, its plasma frequencies missed the measured ones by 13% in the median and were mostly too high, most of all in the magnets Fe and FeSn, at 1.7 and 2.6 times the measured."}, "notes": ["BoltzTraP2 interpolated the bands from 884 irreducible k-points. The sums over the Fermi surface are at 300 K, without spin–orbit coupling. The plasma frequency is Drude's, unscreened. All electrons are taken to have one mean free path λ, which isn't calculated. Correlations that make electrons heavier are left out.", "These are the figures of the magnetic order that is given, and can change much with that order."], "caution": "The crystal's structure or ground state is in some doubt; see the notes after the results.", "structure": {"cell": {"a": 6.623, "b": 7.413, "c": 11.962, "beta": 120.84}, "sites": [["Y", "4e", 0.1066, 0.0399, 0.2593], ["Y", "4e", 0.2425, 0.6658, 0.0685], ["Y", "4e", 0.4085, 0.1968, 0.0699], ["Au", "4e", 0.3252, 0.1121, 0.7645], ["Se", "2a", 0, 0, 0]], "relaxed_in": "r²SCAN", "starting_structure": "a calculated one from the Alexandria database"}, "values": {"plasma_frequency_eV": 1.43, "rms_fermi_velocity_1e5_m_per_s": 1.68, "resistivity_times_mean_free_path_1e-16_ohm_m2": 44.5, "lowest_plasma_frequency_eV": 1.22, "highest_plasma_frequency_eV": 1.63, "resistivity_times_mean_free_path_along_best_axis_1e-16_ohm_m2": 35.9, "resistivity_times_mean_free_path_along_worst_axis_1e-16_ohm_m2": 56.8, "spin_polarisation_of_current_percent": -33}, "ground_state": {"method": "r²SCAN", "program": "dft", "energy_above_hull_meV_per_atom": 49, "magnetic_order": "ferromagnetic", "kind_of_order_is_decided_in_this_method": false}, "notes_on_the_results": {"notes": ["The plasma frequency is 1.63 eV along b, 1.40 at 3° from a and 1.22 at 3° from the normal to the ab plane, with a root mean square of 1.43.", "The resistivity times λ is 35.9 × 10⁻¹⁶ Ω m² along b, 45.4 at 11° from a and 56.8 at 11° from the normal to the ab plane, with a harmonic mean of 44.5.", "The mean plasma frequency is 0.82 eV for the majority spin and 1.17 eV for the minority spin, which add in squares. In these sums the two spins have 0.40 and 0.38 states per eV and atom, with root-mean-square velocities of 1.35 and 1.97 × 10⁵ m/s. With one relaxation time, the current's spin polarisation is 33%, in favour of the minority spin.", "The remaining notes are on the crystal's structure and ground state.", "DFT often gives a metal weak moments that the real one lacks, so this one's may not be real."]}, "run_times": {"this_property": ["r²SCAN single point with band energies, 8 runs (18 atoms, 180 k-points, spin-polarised): from 66 s (bands at 53 k-points) to 4.9 min (bands at 442 k-points) on 16 vCPUs, summing to 24 min.", "BoltzTraP2, band interpolation and Boltzmann transport, 4 runs (18 atoms, 21 bands): from 3 s (53 irreducible k-points) to 6 s (884 irreducible k-points) on 4 vCPUs (AMD EPYC), summing to 15 s.", "Together these used 6.5 vCPU-hours."]}}